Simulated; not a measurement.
{"formula": "Cs2SrZnCl6", "space_group": "Fm-3m", "property": "spin–orbit splittings at the band edges", "method": {"name": "r²SCAN with spin–orbit coupling", "program": "dft", "known_error": "In our tests on 11 semiconductors with no atom heavier than tellurium, r²SCAN's split-off energies were typically 5% under the measured ones (in Carrier and Wei, arXiv:cond-mat/0403409), while its gaps are usually too narrow, and its spin splittings have had only one test against measurement (Sakano et al., arXiv:1205.3005)."}, "notes": ["The bands, and so the gap, were made self-consistent with spin–orbit coupling, with no atom moved.", "The crystal has an inversion, which with time reversal keeps every level twofold, so no band's spins are split.", "The remaining notes are on the crystal's structure and ground state.", "The gap of a halide in r²SCAN+rVV10 is typically 25 to 35% too narrow, by our tests."], "values": {"r²SCAN_gap_without_the_coupling_eV": 5.07, "r²SCAN_gap_with_the_coupling_eV": 5.05, "valence_top_at": "Γ", "conduction_bottom_at": "Γ", "valence_spin_splitting_meV": 0, "valence_spin_splitting_coefficient_α_eV_Å": 0, "conduction_spin_splitting_meV": 0, "conduction_spin_splitting_coefficient_α_eV_Å": 0}, "structure": {"cell": {"a": 10.545}, "sites": [["Cs", "8c", 0.25, 0.25, 0.25], ["Sr", "4a", 0, 0, 0], ["Zn", "4b", 0.5, 0.5, 0.5], ["Cl", "24e", 0.2673, 0, 0]], "relaxed_in": "r²SCAN+rVV10", "starting_structure": "a calculated one from the Alexandria database"}, "ground_state": {"method": "r²SCAN+rVV10", "program": "dft", "energy_above_hull_meV_per_atom": 44, "magnetic_order": "none"}, "notes_on_the_results": {"notes": ["Without the coupling, the valence edge at Γ is a threefold level. With it, the second pair of levels there lies under 1 meV lower than the first, and the third 65 meV lower. The closest fit to one threefold level has a split-off energy of 65 meV. That doesn't count as a value, since without the coupling another level lies only 300 meV beyond it, and may be among those pairs.", "Without the coupling, the conduction edge isn't a threefold level that lies clear of the other bands, so it gets no split-off energy."]}, "run_times": {"this_property": ["r²SCAN single point, 2 runs (10 atoms): 4 s (3×3×3 k-mesh) and 6 s (5×5×5 k-mesh) on 4 vCPUs (Intel Xeon).", "r²SCAN single point with band energies, 2 runs (10 atoms, 3×3×3 k-mesh): 7 s (bands at 2 k-points) and 8 s (bands at 20 k-points) on 4 vCPUs (Intel Xeon).", "r²SCAN+SOC single point with band energies (10 atoms, 3×3×3 k-mesh, with a search for the band edges over many further k-points): 11 s on 16 vCPUs (Intel Xeon).", "Together these used 4.6 vCPU-minutes."]}}